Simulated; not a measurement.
{"property": "core-level binding energies and their shifts (XPS)", "surface": "bare Ir(111)", "species": "BCl3 (boron trichloride), after a reaction on the surface. It is split into BCl2 (bonded to the surface's Ir) and Cl (bonded to the surface's Ir). Within the adsorbate 1 B–Cl bond opened.", "series": ["Core levels of the products of the adsorption of chlorinating gases on bare Ir(111), changing the gas", "Core levels of the products of the adsorption of compounds of B on bare Ir(111), changing the ligands", "Core levels of the products of the adsorption of the compounds MCl3 on bare Ir(111), changing the central atom M", "Core levels of the products of the adsorption of BCl3 on the close-packed faces of bare metals, changing the metal"], "slab": "The slab was cut from the bulk crystal, with 4 atomic layers. The lowest 2 are held at the bulk's places. Here its cell has 64 Ir, B and 3 Cl in all, on 1.02 nm², which makes 0.98 of the added species per nm².", "definition": "A binding energy is the energy that takes one electron out of that atom's core shell, with the other electrons relaxed and the nuclei held, as in the main line of an X-ray photoelectron spectrum (XPS). It counts from the Fermi level. For a shift from a gas, the clean face's work function is added. A shift is this line less the other, so that a positive one is a higher binding energy. Its initial-state part is the change in the depth of the shell's Kohn–Sham level without a hole, and its final-state part is the rest, which is negative where the hole is better screened. Satellites, multiplets and vibrations are left out.", "method": "Plane-wave PAW DFT in VASP 6.6.1, in r²SCAN, RPBE and PBEsol, all on that one structure, with a cutoff of 450 eV, real-space projectors, Gaussian smearing of 0.15 eV, a shifted 3×3 mesh, and the Coulomb kernel cut off across the vacuum. The PAW files are Ir, B and Cl_GW. Each energy is the difference of two self-consistent total energies, with and without the hole (ΔSCF). The hole is spherical and has no spin, and the rest of the core is frozen. The runs have no spin. The electron goes to the Fermi level. Our own classical correction, for a charge and its mirror image with the calculated dipole, takes out the repulsion of the hole's periodic images. Charges are Bader's, from critic2, and count the hole's own. They're only a rough guide to a shift, since a hole makes its atom's basin swell, and the border between two atoms of one element moves easily. So a species' gain of Bader electrons overstates what the hole draws from the slab, most of all where its atom is bonded to the surface. A bond here is a distance within about 0.4 Å of the sum of two covalent radii.", "scale": "The calculation gives only differences, so each functional is made to match one measured line of each element, which no shift depends on: B 1s at 199.98 eV in BCl3 gas (as given by Beach, 1985); Cl 2p3/2 at 207.39 eV in HCl gas (as given by Beach, 1985); Ir 4f7/2 at 60.8 eV from the Fermi level in iridium (as given by the X-Ray Data Booklet).", "known_errors": "Our lab check was on faces of metals, clean and with atoms or small molecules. r²SCAN missed 19 measured shifts of the substrate's own top atoms by 0.07 eV on average, or 20% of their mean size (RPBE by 0.06 eV and PBEsol by 0.06 eV), and by 0.1 at most, and had the right sign in 15 of the 15 of 0.2 eV or more. It missed 34 binding energies by 0.20 eV on average, or 0.05% (RPBE by 0.26 eV and PBEsol by 0.27 eV), and by 0.7 at most. In a change of those from one species or surface to another it missed by 0.29 eV, or 23% of the changes' mean size. That met our own marks. It had no case like this one, with such a species on this sort of substrate, so these values' errors may be larger. On the molecules by which we chose the PAW files, r²SCAN's shifts differed on average from those of all-electron PySCF, whose whole core relaxes, by 0.10 eV for B (3%; 5 molecules; 0.12 eV in the final-state part alone) and 0.09 eV for Cl (3%; 7 molecules; 0.03 eV in the final-state part alone). No all-electron calculation has tested the frozen core of Ir. In tests on Al, Cu or Ru, a line moved by 0.02 eV on average and 0.07 at most with the holes twice as far apart, at the same coverage (6 holes, in PBEsol); by 0.01 eV on average and 0.02 at most with a finer k-mesh (6 holes, in PBEsol); by 0.04 eV on average and 0.14 at most with a cutoff of 600 eV and exact projectors (6 holes, in r²SCAN). At the top of a tall species the holes' distance moved one by 0.11 eV. No thicker slab of a metal was tested. No shift of a surface species from a free molecule was checked against measurements, and such a one also has the error of the face's vacuum level. The lines are for this coverage, and include the field of the species in the other cells. In three PBEsol tests outside metals, a quarter of the coverage moved a line by 0.14 to 0.37 eV, or 14 to 27% of the species' change to the vacuum level. A line also depends on its structure: bonds 0.02 Å shorter moved one molecule's Hf 4f by 0.22 eV.", "substrate": {"about": "Its own lines are of a hole in a supercell of 64 atoms of the bulk crystal, at the slab's calculated lattice. The scales' crystals have lattices of their own, so even a pure metal's line can differ a little from the one that sets its scale.", "binding_energy_eV": {"Ir 4f7/2": {"r²SCAN": 60.81, "RPBE": 60.81, "PBEsol": 60.81}}, "clean_face's_work_function_eV": {"r²SCAN": 5.56, "RPBE": 5.35, "PBEsol": 5.64}, "work_function_with_the_species_in_r²SCAN_eV": 5.3}, "lines": [{"line": "B 1s", "atom": "B1", "which_is": "B in BCl2, bonded to 2 Cl, and to Ir of the surface", "atoms_like_it_with_itself": 1, "bond_lengths_ang": {"Cl": [1.75, 1.87], "surface Ir": [1.99]}, "height_over_the_clean_face's_outermost_heavy_atom_ang": 2.1, "binding_energy_eV": {"r²SCAN": 190.48, "RPBE": 190.73, "PBEsol": 190.72}, "shifts": [{"from": "free BCl3's B bonded to 3 Cl", "eV": {"r²SCAN": -3.94, "RPBE": -3.9, "PBEsol": -3.61}, "initial-state_part_in_r²SCAN_eV": -0.64, "final-state_part_in_r²SCAN_eV": -3.3}], "in_r²SCAN": {"bader_charge_without_and_with_the_hole_e": [1.4, 0.18], "species'_gain_of_bader_electrons_with_the_hole": 1.29, "correction_for_the_hole's_images_already_included_eV": -0.01}}, {"line": "Cl 2p3/2", "atom": "Cl2", "which_is": "Cl, bonded to 3 Ir of the surface", "atoms_like_it_with_itself": 1, "bond_lengths_ang": {"surface Ir": [2.48, 2.5, 2.5]}, "height_over_the_clean_face's_outermost_heavy_atom_ang": 1.9, "binding_energy_eV": {"r²SCAN": 198.74, "RPBE": 198.83, "PBEsol": 198.88}, "shifts": [{"from": "free BCl3's Cl bonded to B", "eV": {"r²SCAN": -2.57, "RPBE": -2.6, "PBEsol": -2.34}, "initial-state_part_in_r²SCAN_eV": 1.35, "final-state_part_in_r²SCAN_eV": -3.92}], "in_r²SCAN": {"bader_charge_without_and_with_the_hole_e": [-0.36, 0.01], "species'_gain_of_bader_electrons_with_the_hole": 0.67, "correction_for_the_hole's_images_already_included_eV": 0.0}}, {"line": "Cl 2p3/2", "atom": "Cl3", "which_is": "Cl in BCl2, bonded to B, and to Ir of the surface", "atoms_like_it_with_itself": 1, "bond_lengths_ang": {"B": [1.87], "surface Ir": [2.51]}, "height_over_the_clean_face's_outermost_heavy_atom_ang": 2.5, "binding_energy_eV": {"r²SCAN": 199.16, "RPBE": 199.2, "PBEsol": 199.2}, "shifts": [{"from": "free BCl3's Cl bonded to B", "eV": {"r²SCAN": -2.16, "RPBE": -2.23, "PBEsol": -2.02}, "initial-state_part_in_r²SCAN_eV": 1.05, "final-state_part_in_r²SCAN_eV": -3.21}], "in_r²SCAN": {"bader_charge_without_and_with_the_hole_e": [-0.59, -0.05], "species'_gain_of_bader_electrons_with_the_hole": 0.68, "correction_for_the_hole's_images_already_included_eV": -0.03}}, {"line": "Cl 2p3/2", "atom": "Cl4", "which_is": "Cl in BCl2, bonded to B", "atoms_like_it_with_itself": 1, "bond_lengths_ang": {"B": [1.75]}, "height_over_the_clean_face's_outermost_heavy_atom_ang": 3.5, "binding_energy_eV": {"r²SCAN": 199.17, "RPBE": 199.21, "PBEsol": 199.18}, "shifts": [{"from": "free BCl3's Cl bonded to B", "eV": {"r²SCAN": -2.14, "RPBE": -2.22, "PBEsol": -2.05}, "initial-state_part_in_r²SCAN_eV": 0.2, "final-state_part_in_r²SCAN_eV": -2.34}], "in_r²SCAN": {"bader_charge_without_and_with_the_hole_e": [-0.71, -0.04], "species'_gain_of_bader_electrons_with_the_hole": 0.71, "correction_for_the_hole's_images_already_included_eV": -0.09}}, {"line": "Ir 4f7/2", "atom": "Ir5", "which_is": "surface Ir bonded to 9 Ir, and to B of the species", "atoms_like_it_with_itself": 1, "bond_lengths_ang": {"Ir": "2.69 to 2.79", "species B": [1.99]}, "height_over_the_clean_face's_outermost_heavy_atom_ang": 0.1, "binding_energy_eV": {"r²SCAN": 60.58, "RPBE": 60.57, "PBEsol": 60.55}, "shifts": [{"from": "the substrate's own line", "eV": {"r²SCAN": -0.23, "RPBE": -0.24, "PBEsol": -0.26}, "initial-state_part_in_r²SCAN_eV": -0.5, "final-state_part_in_r²SCAN_eV": 0.27}], "in_r²SCAN": {"bader_charge_without_and_with_the_hole_e": [-0.27, -0.44], "correction_for_the_hole's_images_already_included_eV": 0.0}}, {"line": "Ir 4f7/2", "atom": "Ir6", "which_is": "surface Ir bonded to 9 Ir, and to Cl of the species", "atoms_like_it_with_itself": 4, "bond_lengths_ang": {"Ir": "2.63 to 2.80", "species Cl": [2.5]}, "height_over_the_clean_face's_outermost_heavy_atom_ang": 0.0, "binding_energy_eV": {"r²SCAN": 60.47, "RPBE": 60.48, "PBEsol": 60.49}, "shifts": [{"from": "the substrate's own line", "eV": {"r²SCAN": -0.34, "RPBE": -0.33, "PBEsol": -0.32}, "initial-state_part_in_r²SCAN_eV": -0.34, "final-state_part_in_r²SCAN_eV": 0.0}], "in_r²SCAN": {"bader_charge_without_and_with_the_hole_e": [0.04, -0.11], "range_of_the_like_atoms'_initial-state_shifts_from_this_one_eV": [-0.07, 0.07], "correction_for_the_hole's_images_already_included_eV": 0.0}}], "agreement_of_the_functionals": {"shifts_whose_sign_they_agree_on": 6, "shifts_whose_sign_they_disagree_on": 0, "their_mean_span": "0.17 eV, or 9% of the shifts' mean size"}, "clean_face's_top_atoms'_binding_energies_in_r²SCAN_eV": ["Ir bonded to 9 Ir, 0.0 Å deep: 60.34", "Ir bonded to 12 Ir, 2.2 Å deep: 60.96"], "structure": {"about": "In Å, with z along the outward normal. The atoms with lines are numbered, and the rest of the species and the slab's nearest atoms follow.", "cell_ang": [[10.844, 0.0, 0.0], [-5.422, 9.391, 0.0], [0.0, 0.0, 21.0]], "atoms": ["B1 0.00 0.00 0.00", "Cl2 2.92 -2.75 -0.15", "Cl3 -0.95 -1.55 0.44", "Cl4 0.58 0.86 1.41", "Ir5 0.20 0.39 -1.94", "Ir6 4.32 -1.95 -2.05", "Ir 1.55 -1.97 -2.07", "Ir 2.92 -4.37 -2.05", "Ir -1.17 -1.99 -2.02", "Ir 5.61 -1.20 -4.22", "Ir 6.98 -1.97 -2.08", "Ir 5.63 0.39 -2.08", "Ir -1.15 2.72 -2.07", "Ir 1.56 2.72 -2.08", "Ir 4.27 -3.54 -4.25", "Ir 2.91 -1.19 -4.25", "Ir 2.92 0.41 -2.08", "Ir 5.66 -4.34 -2.08", "Ir -2.54 0.40 -2.09", "Ir 0.23 -1.19 -4.20", "Ir -1.14 1.15 -4.25", "Ir 1.56 1.16 -4.25"]}, "run_times": ["the ground state of a slab in VASP, in PBEsol and then RPBE and then r²SCAN (68 atoms): 1,138 s on 16 vCPUs (AMD EPYC).", "a core hole of a slab in VASP, in PBEsol and then RPBE and then r²SCAN, 6 runs (68 atoms): 1,949 to 2,565 s each on 16 vCPUs (AMD EPYC)."]}